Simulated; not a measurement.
{"formula": "C16H20NiO10", "space_group": "P-1", "property": "Bader charges", "method": {"name": "r²SCAN+rVV10, with Bader's analysis of the density", "program": "our DFT code", "known_error": "In our tests on over 100 crystals, our DFT code's and VASP's mean charges of an element differed by 0.01 e in the median, and by about 0.3 e at most, in perchlorates, where our DFT code's match a calculation with all the electrons."}, "notes": ["Sites are numbered by element in the order of the structure's list, and are given only where an element's atoms differ by 0.05 e or more.", "A Bader charge is not an oxidation state: in a salt it's usually smaller, and in an alloy it also counts how the atoms share the space.", "Our own script averages the atoms' charges, and gives any maximum of the density on a bond between two like atoms of a non-metal or metalloid to those atoms.", "The remaining notes are on the crystal's structure and ground state.", "Without a U, the gap in r²SCAN+rVV10 of a compound with moments on an open d shell can be several times too narrow.", "r²SCAN+rVV10 can choose the wrong magnetic order, or give one to a crystal that really has none."], "caution": "The crystal's structure or ground state is in some doubt; see the notes after the results.", "values": {"mean_charges_e": {"Ni": 1.37, "H": 0.29, "C": 0.33, "O": -1.24}, "charges_of_unlike_sites_e": {"H1": 0.03, "H2": 0.07, "H3": 0.63, "H4": 0.07, "H5": 0.65, "H6": 0.04, "H7": 0.07, "H8": 0.63, "H9": 0.64, "H10": 0.04, "C1": -0.03, "C2": 0.0, "C3": 1.76, "C4": -0.02, "C5": 0.46, "C6": -0.03, "C7": 0.51, "C8": -0.02, "O1": -1.29, "O2": -1.26, "O3": -1.23, "O4": -1.24, "O5": -1.17}, "mean_basin_volumes_Å3": {"Ni": 8.8, "H": 4.4, "C": 9.2, "O": 15.0}}, "structure": {"cell": {"a": 4.836, "b": 5.519, "c": 14.979, "alpha": 86.72, "beta": 82.6, "gamma": 85.11}, "sites": [["Ni", "1a", 0, 0, 0], ["H", "2i", 0.0593, 0.6736, 0.4024], ["H", "2i", 0.087, 0.3101, 0.302], ["H", "2i", 0.258, 0.6335, 0.944], ["H", "2i", 0.227, 0.2747, 0.7204], ["H", "2i", 0.2275, 0.3009, 0.8791], ["H", "2i", 0.2821, 0.63, 0.5026], ["H", "2i", 0.346, 0.4603, 0.2283], ["H", "2i", 0.4373, 0.7216, 1.0176], ["H", "2i", 0.4438, 0.0657, 0.876], ["H", "2i", 0.437, 0.4217, 0.3749], ["C", "2i", 0.0768, 0.161, 0.6019], ["C", "2i", 0.0856, 0.9839, 0.5377], ["C", "2i", 0.0755, 0.2662, 0.1619], ["C", "2i", 0.239, 0.1342, 0.6719], ["C", "2i", 0.2356, 0.2933, 0.2407], ["C", "2i", 0.2663, 0.7756, 0.5489], ["C", "2i", 0.4191, 0.9252, 0.6807], ["C", "2i", 0.4306, 0.7448, 0.6188], ["O", "2i", 0.1423, 0.5943, 0.8421], ["O", "2i", 0.1732, 0.1072, 0.1068], ["O", "2i", 0.2506, 0.6862, 0.0062], ["O", "2i", 0.3089, 0.1659, 0.9154], ["O", "2i", 0.4282, 0.0868, 0.2489]], "relaxed_in": "r²SCAN+rVV10", "starting_structure": "a measured one from the Crystallography Open Database"}, "ground_state": {"method": "r²SCAN+rVV10", "program": "our DFT code", "energy_above_hull_meV_per_atom": 151, "magnetic_order": "ferromagnetic", "kind_of_order_is_decided_in_this_method": false}, "notes_on_the_results": {"notes": ["The remaining notes are on the crystal's structure and ground state.", "Its volume ends 6% smaller than in the measured structure from which it began. The calculation leaves out thermal and zero-point expansion.", "The magnetic order is undecided, since the lowest states are too close to rank with confidence."]}, "run_times": {"this_property": ["Our DFT code, r²SCAN+rVV10 single point with Bader charges (47 atoms, 112 k-points, spin-polarised): 93 s on 16 vCPUs (AMD EPYC)."]}}